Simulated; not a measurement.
{"formula": "V8Cr2Co", "space_group": "C2/m", "property": "electric field gradients and quadrupole couplings", "method": {"name": "r²SCAN", "program": "dft", "known_error": "In our tests on 74 crystals, 83 quadrupole couplings of various elements lay typically 10% from the measured ones, and within 25% four times in five, though small ones can be far off."}, "notes": ["The gradients are for atoms at rest. Vzz is the tensor's principal value of largest size. A coupling is the size of eQVzz/h, for the isotope's tabulated quadrupole moment Q (Stone, IAEA, INDC(NDS)-0833, 2021). A site's number counts its element's sites in the structure's order.", "The remaining notes are on the crystal's structure and ground state.", "r²SCAN puts the magnetic metals Cr, Fe and Co too low in energy beside many of their compounds, so one that has been made can seem unstable, most of all where that element is among its competing phases."], "caution": "Some of these results are doubtful; see the notes after them.", "values": {"sites": {"V1": {"Vzz_1e21_V_per_m2": 0.45, "asymmetry": 0.5, "Vzz_axis": "at 57° to its shortest bond (to Cr)", "isotope": "51V", "quadrupole_coupling_size_MHz": 0.571, "highest_NQR_line_MHz": 0.119}, "V2": {"Vzz_1e21_V_per_m2": 0.4, "asymmetry": 0.79, "Vzz_axis": "along b", "isotope": "51V", "quadrupole_coupling_size_MHz": 0.505, "highest_NQR_line_MHz": 0.101}, "V3": {"Vzz_1e21_V_per_m2": 0.87, "asymmetry": 0.3, "Vzz_axis": "at 81° to its shortest bond (to Cr)", "isotope": "51V", "quadrupole_coupling_size_MHz": 1.1, "highest_NQR_line_MHz": 0.233}, "V4": {"Vzz_1e21_V_per_m2": -2.36, "asymmetry": 0.32, "Vzz_axis": "at 49° to its shortest bond (to Cr)", "isotope": "51V", "quadrupole_coupling_size_MHz": 2.96, "highest_NQR_line_MHz": 0.628}, "Cr": {"Vzz_1e21_V_per_m2": 1.61, "asymmetry": 0.05, "isotope": "53Cr", "quadrupole_coupling_size_MHz": 5.85, "highest_NQR_line_MHz": 2.92}, "Co": {"Vzz_1e21_V_per_m2": 1.89, "asymmetry": 0.55, "isotope": "59Co", "quadrupole_coupling_size_MHz": 19.1, "highest_NQR_line_MHz": 3.97}}}, "structure": {"cell": {"a": 12.147, "b": 4.099, "c": 6.414, "beta": 120.81}, "sites": [["V", "4i", 0.0954, 0, 0.455], ["V", "4i", 0.181, 0, 0.9164], ["V", "4i", 0.362, 0, 0.8106], ["V", "4i", 0.4516, 0, 0.2733], ["Cr", "4i", 0.2734, 0, 0.363], ["Co", "2a", 0, 0, 0]], "relaxed_in": "r²SCAN", "starting_structure": "a calculated one from the Alexandria database"}, "ground_state": {"method": "r²SCAN", "program": "dft", "energy_above_hull_meV_per_atom": 21, "magnetic_order": "none"}, "notes_on_the_results": {"notes": ["At V1, a coarser mesh of k-points changes the gradient by 6%.", "At V2, a coarser mesh of k-points changes the gradient by 8%.", "By Löwdin's projections, V1's d orbitals hold 3.97 electrons, and dxy + dx²−y² − (dxz + dyz)/2 − dz² is +0.03, with z along the axis of Vzz; V3's d orbitals hold 3.95 electrons, and dxy + dx²−y² − (dxz + dyz)/2 − dz² is +0.01, with z along the axis of Vzz; V4's d orbitals hold 4.07 electrons, and dxy + dx²−y² − (dxz + dyz)/2 − dz² is 0.00, with z along the axis of Vzz. These counts move charge from anions to cations, so they compare only between sites with like neighbours, and to about 0.03 electron. A positive imbalance makes Vzz more positive, but uneven p orbitals, which aren't counted, often outweigh it.", "At Cr and Co, a coarser mesh of k-points may change the gradient by up to a quarter, or by 0.04 × 10²¹ V/m² where it is small."]}, "run_times": {"this_property": ["r²SCAN single point with electric field gradients, 2 runs (11 atoms): 21 s (648 k-points) and 36 s (1,536 k-points) on 16 vCPUs.", "r²SCAN single point (11 atoms, 640 k-points): 23 s on 16 vCPUs (AMD EPYC).", "Together these used 21 vCPU-minutes."]}}